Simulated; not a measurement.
{"formula": "CsBr", "space_group": "Fm-3m", "property": "electronic permittivity and Born charges", "method": {"name": "HSE06 perturbation theory, with the ions held, on the structure from r²SCAN+rVV10", "program": "dft", "known_error": "In our tests of HSE06 on 19 crystals without moments, the electronic permittivity was typically 2% from the measured one, and at worst 35% too low."}, "notes": ["The indices and the reflectance, at normal incidence, hold well below the gap and above the vibrations, and the polarisability is by Clausius and Mossotti's relation.", "The structure's stability wasn't tested in HSE06.", "The remaining notes are on the crystal's structure and ground state.", "The gap of a halide in r²SCAN+rVV10 is typically 25 to 35% too narrow, by our tests."], "structure": {"cell": {"a": 7.223}, "sites": [["Cs", "4a", 0, 0, 0], ["Br", "4b", 0.5, 0.5, 0.5]], "relaxed_in": "r²SCAN+rVV10", "starting_structure": "a calculated one from the Materials Project"}, "values": {"electronic_permittivity": 2.47, "refractive_index": 1.57, "principal_refractive_indices": [1.572, 1.572, 1.572], "birefringence": 0.0, "reflectance_below_the_gap": 0.049, "electronic_polarisability_Å3_per_formula_unit": 7.4, "electronic_permittivity_tensor": [[2.47, 0, 0], [0, 2.47, 0], [0, 0, 2.47]], "born_charges_e": [{"site": "Cs", "mean": 1.23}, {"site": "Br", "mean": -1.23}]}, "measured": ["Measured on CsBr (Pm-3m): electronic permittivity 2.78 (square of refractive index).", "Measured on CsBr (Pm-3m): electronic permittivity 2.87.", "Measured on CsBr (Pm-3m): electronic permittivity 2.78.", "Measured on CsBr (Pm-3m): refractive index 1.6984 (at 589.3 nm).", "Measured on CsBr (8-coordinated Cs): refractive index 1.698 (at 589 nm).", "Measured on CsBr (Pm-3m): refractive index 1.6984."], "ground_state": {"method": "r²SCAN+rVV10", "program": "dft", "energy_above_hull_meV_per_atom": 42, "magnetic_order": "none"}, "notes_on_the_results": {"notes": ["The remaining notes are on the crystal's structure and ground state.", "The crystal lies 42 meV per atom above another structure of this formula, a measured one (COD 9008788) in space group Pm-3m."]}, "run_times": {"this_property": ["HSE06 single point (2 atoms, 3×3×3 k-mesh): 6 s on 16 vCPUs (Intel Xeon).", "HSE06 DFPT permittivity and Born charges with their ground state (2 atoms, 3×3×3 k-mesh, further k-points of its own for the field's response): 10 s on 16 vCPUs (Intel Xeon).", "Together these used 4.3 vCPU-minutes."]}}